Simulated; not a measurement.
{"material": "amorphous La₀.₈Ti₀.₂O₁.₆ on InGaAs₂", "family": "amorphous insulators on silicon, germanium and other cubic channels", "design": {"channel": "InGaAs2", "host": "La", "guest": "Ti", "share": 0.2, "nitrogen": 0}, "what": "one cell of amorphous La₀.₈Ti₀.₂O₁.₆", "formula": "La28Ti7O56", "method": "Quenched from the melt with the learned potential PET-MAD, which also gave the vibrations, and relaxed with its cell in r²SCAN (our DFT code). The gap with vibrations is from one snapshot, so its difference from the gap at rest is noisy. A gap is at Γ. It passes over one filled level for every 20 anions, and up to as many empty ones that are spread over fewer than ten atoms. The optical permittivity is from r²SCAN in VASP.", "check_against_measurements": {"summary": "This method failed its check, against internal photoemission from one group on 12 channels and photoemission from seven groups on silicon. Between channels, a change in the insulator's conduction edge over the channel's valence edge was 0.68 eV off (root mean square), where 0.5 was allowed and predicting no change gives 0.70. A change of insulator was 0.69 eV off for electrons, against 0.64, and 0.87 for holes, against 0.92. Without silica, both were about twice as far off as predicting no change. Against internal photoemission, the conduction edges of insulators other than silica lay 0.5 eV too low on silicon, on average, and 0.5 eV too high on germanium. Barriers for holes were 0.7 eV too high on average, and Al₂O₃'s and HfO₂'s on silicon 0.9 to 2.3 eV too high. Nine of the alloy channels weren't compared, SiGe among them. The channel's gap, which the barrier for electrons subtracts, is unchecked, as are the density, the permittivity and the bonds.", "properties": {}}, "caveats": ["By our own rule, a cell is partly crystallised if its cations' strongest Bragg peak is over half a perfect crystal's. Glassy ones have 0.15 to 0.4 of it, and some lie between.", "The hybrid's gaps of these glasses can miss those of real films by about 2 eV either way. Silica's is 9.9 eV against a measured 8.9 (Afanas'ev and Stesmans, 2000)."], "quench_ps": 14.1, "partly_crystallised": false, "density_g_cm3": 5.598, "optical_permittivity_zz": 4.18, "gap_ev": {"r2scan": 4.013, "hse06": 5.041, "dielectric_dependent_pbe0": 5.689, "dielectric_dependent_pbe0_with_vibrations": 5.392}, "cations": {"La": {"anions_around": 6.714, "median_bond_angstrom": 2.476}, "Ti": {"anions_around": 4.429, "median_bond_angstrom": 1.837}}, "largest_force_left_ev_angstrom": 0.053, "structure_from_learned_potential": {"lattice_angstrom": [[11.458, 0.0, 0.0], [0.0, 11.458, 0.0], [0.0, 0.0, 11.458]], "sites_fractional": [["O", 0.3065, 0.3061, 0.2062], ["O", 0.7088, 0.1314, 0.7071], ["O", 0.4148, 0.0374, 0.6248], ["La", 0.7707, 0.5001, 0.5978], ["O", 0.8209, 0.6201, 0.4128], ["La", 0.1145, 0.9016, 0.2755], ["La", 0.3735, 0.7249, 0.0534], ["La", 0.3162, 0.0281, 0.836], ["O", 0.0137, 0.7418, 0.7863], ["O", 0.0183, 0.9415, 0.4516], ["O", 0.4446, 0.5017, 0.0934], ["O", 0.7222, 0.0769, 0.0657], ["O", 0.5444, 0.6764, 0.9386], ["La", 0.3096, 0.6736, 0.3995], ["La", 0.607, 0.5964, 0.3112], ["O", 0.4707, 0.8198, 0.5282], ["O", 0.7647, 0.5465, 0.7929], ["O", 0.6167, 0.8245, 0.7619], ["O", 0.667, 0.3274, 0.6018], ["La", 0.6147, 0.2446, 0.4069], ["La", 0.6364, 0.9559, 0.6175], ["O", 0.7973, 0.8037, 0.9983], ["O", 0.9002, 0.9865, 0.266], ["Ti", 0.4542, 0.4676, 0.564], ["O", 0.3017, 0.2439, 0.7697], ["O", 0.907, 0.5868, 0.0378], ["O", 0.4872, 0.1326, 0.2879], ["La", 0.5212, 0.9213, 0.295], ["O", 0.816, 0.8366, 0.6013], ["O", 0.6974, 0.7815, 0.2365], ["La", 0.8404, 0.1393, 0.8824], ["O", 0.2929, 0.6149, 0.8598], ["O", 0.9933, 0.4795, 0.2937], ["O", 0.675, 0.9835, 0.4223], ["O", 0.4421, 0.3101, 0.5215], ["La", 0.0301, 0.8751, 0.9503], ["Ti", 0.3603, 0.4558, 0.2171], ["O", 0.7061, 0.5723, 0.1345], ["O", 0.9132, 0.217, 0.2035], ["O", 0.7896, 0.3515, 0.9864], ["La", 0.3022, 0.1803, 0.3782], ["Ti", 0.859, 0.0777, 0.1483], ["O", 0.5178, 0.0803, 0.8835], ["O", 0.4724, 0.9375, 0.1042], ["La", 0.8278, 0.8413, 0.3918], ["La", 0.6005, 0.9064, 0.9571], ["Ti", 0.9797, 0.5861, 0.4103], ["O", 0.1187, 0.9935, 0.8152], ["O", 0.2409, 0.8274, 0.6254], ["Ti", 0.805, 0.7088, 0.123], ["La", 0.6213, 0.4895, 0.9539], ["La", 0.5098, 0.2435, 0.7364], ["O", 0.2602, 0.5768, 0.2205], ["La", 0.9868, 0.1455, 0.4044], ["La", 0.45, 0.701, 0.7529], ["La", 0.0082, 0.9259, 0.6537], ["O", 0.1446, 0.1025, 0.2642], ["O", 0.5821, 0.5565, 0.5246], ["La", 0.8287, 0.4043, 0.1806], ["O", 0.8725, 0.9506, 0.8245], ["La", 0.9473, 0.4414, 0.8865], ["La", 0.2983, 0.4154, 0.8974], ["O", 0.4746, 0.4606, 0.7228], ["Ti", 0.8088, 0.2269, 0.6191], ["La", 0.1095, 0.2513, 0.6971], ["La", 0.0796, 0.6013, 0.1398], ["La", 0.4762, 0.1689, 0.0703], ["O", 0.2895, 0.1429, 0.0083], ["O", 0.4459, 0.73, 0.2645], ["O", 0.9946, 0.5399, 0.559], ["La", 0.1505, 0.6225, 0.6912], ["O", 0.8852, 0.3396, 0.6982], ["La", 0.8033, 0.7472, 0.7938], ["O", 0.3915, 0.8473, 0.8832], ["O", 0.1296, 0.4417, 0.7695], ["O", 0.1221, 0.4237, 0.0293], ["O", 0.6629, 0.3917, 0.2917], ["La", 0.1215, 0.2182, 0.0821], ["O", 0.4227, 0.492, 0.3604], ["O", 0.4973, 0.325, 0.9287], ["O", 0.9349, 0.7481, 0.2092], ["O", 0.3282, 0.5721, 0.5758], ["O", 0.1694, 0.7968, 0.0962], ["O", 0.0976, 0.6948, 0.3823], ["O", 0.9417, 0.1242, 0.6241], ["Ti", 0.3474, 0.9148, 0.5473], ["O", 0.8163, 0.2412, 0.4582], ["O", 0.0119, 0.2425, 0.891], ["O", 0.9726, 0.0517, 0.0415], ["O", 0.1496, 0.219, 0.4987], ["O", 0.3049, 0.9418, 0.393]]}, "structure_after_r2scan": {"lattice_angstrom": [[11.545, 0.085, -0.109], [0.085, 11.318, -0.359], [-0.109, -0.359, 11.637]], "sites_fractional": [["O", 0.2697, 0.3208, 0.2378], ["O", 0.7115, 0.1221, 0.713], ["O", 0.4297, 0.0414, 0.6532], ["La", 0.7727, 0.487, 0.5966], ["O", 0.818, 0.6091, 0.404], ["La", 0.0948, 0.9126, 0.2471], ["La", 0.3657, 0.7287, 0.0723], ["La", 0.335, 0.0616, 0.8509], ["O", 0.0333, 0.7364, 0.7662], ["O", 0.0201, 0.9345, 0.4342], ["O", 0.4376, 0.4666, 0.1149], ["O", 0.7501, 0.0581, 0.0483], ["O", 0.511, 0.6819, 0.9403], ["La", 0.3016, 0.6905, 0.4145], ["La", 0.5961, 0.5876, 0.3014], ["O", 0.4709, 0.826, 0.5347], ["O", 0.7835, 0.5551, 0.7889], ["O", 0.6186, 0.8304, 0.7799], ["O", 0.6661, 0.312, 0.6063], ["La", 0.6201, 0.2413, 0.4016], ["La", 0.6368, 0.9431, 0.622], ["O", 0.7693, 0.7808, 0.9978], ["O", 0.8848, 0.001, 0.2717], ["Ti", 0.4618, 0.4746, 0.5542], ["O", 0.307, 0.2546, 0.7659], ["O", 0.8956, 0.5732, 0.053], ["O", 0.4858, 0.1419, 0.2792], ["La", 0.5168, 0.9267, 0.3015], ["O", 0.8198, 0.8335, 0.5991], ["O", 0.6923, 0.778, 0.2423], ["La", 0.8409, 0.1362, 0.8807], ["O", 0.2784, 0.6065, 0.838], ["O", 0.9866, 0.458, 0.2831], ["O", 0.6677, 0.9975, 0.4329], ["O", 0.4439, 0.3129, 0.5203], ["La", 0.1051, 0.8751, 0.9125], ["Ti", 0.3397, 0.4615, 0.2316], ["O", 0.6911, 0.5689, 0.1262], ["O", 0.921, 0.2137, 0.1797], ["O", 0.7776, 0.3476, 0.9728], ["La", 0.3008, 0.1882, 0.3863], ["Ti", 0.882, 0.0627, 0.1363], ["O", 0.5254, 0.0968, 0.9216], ["O", 0.4647, 0.9024, 0.1103], ["La", 0.8284, 0.8413, 0.3889], ["La", 0.6012, 0.9095, 0.9747], ["Ti", 0.9702, 0.5598, 0.4101], ["O", 0.1462, 0.0269, 0.7693], ["O", 0.2409, 0.8301, 0.6], ["Ti", 0.7949, 0.7029, 0.1247], ["La", 0.6306, 0.5104, 0.9284], ["La", 0.5144, 0.2553, 0.7264], ["O", 0.257, 0.598, 0.2235], ["La", 0.9861, 0.1552, 0.4049], ["La", 0.4225, 0.7126, 0.762], ["La", 0.0255, 0.9162, 0.6308], ["O", 0.1444, 0.109, 0.2697], ["O", 0.5972, 0.5307, 0.498], ["La", 0.8156, 0.3961, 0.167], ["O", 0.914, 0.9463, 0.8306], ["La", 0.948, 0.4359, 0.8921], ["La", 0.2907, 0.4153, 0.9023], ["O", 0.5038, 0.4839, 0.7072], ["Ti", 0.8068, 0.2134, 0.6206], ["La", 0.106, 0.2273, 0.7046], ["La", 0.069, 0.6016, 0.1544], ["La", 0.4945, 0.2339, 0.0775], ["O", 0.3051, 0.2038, 0.0096], ["O", 0.4432, 0.7323, 0.2823], ["O", 0.9805, 0.5057, 0.5534], ["La", 0.1443, 0.5889, 0.6746], ["O", 0.8808, 0.3175, 0.7151], ["La", 0.8232, 0.7634, 0.7945], ["O", 0.3208, 0.8597, 0.889], ["O", 0.1167, 0.4283, 0.7744], ["O", 0.1242, 0.4332, 0.0338], ["O", 0.6444, 0.3611, 0.2561], ["La", 0.1248, 0.2322, 0.0986], ["O", 0.4094, 0.5002, 0.3701], ["O", 0.5048, 0.353, 0.9091], ["O", 0.9263, 0.7563, 0.2109], ["O", 0.3354, 0.5831, 0.579], ["O", 0.1623, 0.7852, 0.0887], ["O", 0.0858, 0.6671, 0.3998], ["O", 0.9377, 0.1093, 0.6068], ["Ti", 0.3529, 0.9298, 0.5576], ["O", 0.8218, 0.2613, 0.4659], ["O", 0.011, 0.2337, 0.9109], ["O", 0.0176, 0.0086, 0.069], ["O", 0.1482, 0.2139, 0.5096], ["O", 0.3249, 0.9677, 0.4084]]}, "run_times": ["r²SCAN and HSE06 on the channel's crystal in our DFT code (8 atoms): 279 s on 16 vCPUs (AMD EPYC).", "melt, quench and vibrations of the glass with PET-MAD, 6 runs (91 atoms): 893 to 1,368 s each on 4 vCPUs (AMD EPYC, Intel Xeon).", "r²SCAN relaxation of the glass in our DFT code, 6 runs (91 atoms): 183 to 804 s each on 16 vCPUs (AMD EPYC, Intel Xeon).", "levels of the glass in our DFT code, once with HSE06 and twice with dielectric-dependent PBE0, 6 runs (91 atoms): 216 to 385 s each on 16 vCPUs (AMD EPYC).", "melt and quench of the insulator on the channel with PET-MAD, 10 runs (230 atoms): 538 to 1,530 s each on 16 vCPUs (AMD EPYC, Intel Xeon).", "r²SCAN relaxation of the stack in our DFT code, 10 runs (230 atoms): 314 to 923 s each on 16 vCPUs (AMD EPYC)."]}